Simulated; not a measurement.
{"formula": "Y2Pd2Ag3", "space_group": "C2/m", "property": "optical response and colour of a metal", "method": {"name": "r²SCAN", "program": "dft", "known_error": "In our tests on 21 metals, its reflectance near 633 nm missed the measured one by 4 percentage points in the median, but by 19 to 28 in copper, TiN and AuAl₂, and in an earlier test by 38 in VN."}, "notes": ["The spectrum is that of independent particles, without local fields or spin–orbit coupling. The free electrons' damping isn't calculated, but taken as 0.1 eV. The transitions between bands are smeared by 0.1 eV, and their lifetimes, which would smooth peaks and dips, are left out.", "A reflectance is a flat surface's at normal incidence, and the colour is that of its mirror reflection in daylight. They and ε are means over polarisations. The film is free-standing and has that mean ε, and the sunlight is AM1.5G. The sphere is far smaller than the wavelength, and a value for a range is a mean over photon energy.", "r²SCAN puts the filled d bands of Ag too high, so any transitions from them begin too low, in a true metal by some tenths of an eV.", "The lowest plasmon is taken as the first energy at which ε₁ rises through zero with an ε₂ under 2, or under 5 if that zero is sharp. The strongest peak of energy loss can lie far higher. Over 8 eV ε₁ often grazes zero, so the plasmon can be many eV wide, and another zero could have counted. Its energy hasn't been tested against measurement."], "values": {"unscreened_plasma_energy_of_free_electrons_eV": 4.21, "least_unscreened_plasma_energy_over_polarisations_eV": 3.39, "polarisation_of_plasmon_and_onset": "in the direction in which the crystal conducts best", "lowest_plasmon_eV": 10.27, "interband_onset_eV": null, "reflectance_percent": {"450 nm": 48, "550 nm": 46, "633 nm": 53, "650 nm": 54}, "permittivity_at_633_nm": {"ε1": -3.0, "ε2": 12}, "interband_ε2": {"0.5 eV": 50, "0.75 eV": 38, "1 eV": 30, "1.25 eV": 23, "1.5 eV": 18, "2 eV": 12, "3 eV": 11, "5 eV": 6.4}, "plasmonic_quality_−ε1/ε2_at_633_nm": 0.24, "colour_CIELAB": {"L*": 74, "a*": 4, "b*": 0, "C*": 4}, "sunlight_absorbed_by_an_opaque_piece_percent": 42, "daylight_through_a_10_nm_film_percent": 35, "width_of_hyperbolic_range_eV": 0.0, "absorption_of_a_small_sphere_in_water_um2_per_um3": {"400 to 700 nm": 21, "700 to 1350 nm": 6.4}, "mean_interband_ε2_from_800_to_2500_nm": 30}, "structure": {"cell": {"a": 9.858, "b": 4.063, "c": 7.111, "beta": 95.86}, "sites": [["Y", "4i", 0.3826, 0, 0.6679], ["Pd", "4i", 0.0965, 0, 0.6451], ["Ag", "2a", 0, 0, 0], ["Ag", "4i", 0.3065, 0, 0.1155]], "relaxed_in": "r²SCAN", "starting_structure": "a calculated one from the Alexandria database"}, "ground_state": {"method": "r²SCAN", "program": "dft", "energy_above_hull_meV_per_atom": 30, "magnetic_order": "none"}, "notes_on_the_results": {"notes": ["The free electrons' plasma energy is 4.21 eV (4.7 along b, 4.4 at 23° from c and 3.4 at 29° from a). The plasmon is given for light polarised in the direction in which the crystal conducts best. That polarisation's ε₁ first rises through zero at 2.40 eV, but with an ε₂ of 11 that is too damped to count as a plasmon. The lowest zero that is sharp, or has little loss, is the plasmon at 10.27 eV.", "For light polarised in the direction in which the crystal conducts best, the ε₂ of the transitions between bands is already over 1 at 0.3 eV, the lowest energy that is looked at, so no onset is given. A clear window, in which it stays under 1 just above the plasmon, is looked for only where the plasmon lies under 5 eV.", "At 633 nm, by axis, ε is −6.6 + 12i nearly perpendicular to the ab plane, −3.9 + 9.9i along b and 1.6 + 15i at 10° from a. Depending on the polarisation, the reflectance runs from 48 to 58%, a contrast of 10 points.", "The absorption of a small sphere of it in water has no strong, clear peak between 0.5 and 5 eV, but rises to 73 μm² per μm³ by 5 eV. The sphere's plasmon needs ε₁ near −3.5 and a small ε₂.", "From 1.66 eV to 3.21 eV, ε₁ is negative for one polarisation and positive for another, and that is the widest of several such stretches. But to count as hyperbolic it has to be larger in size than ε₂ in both, and no such range is 0.05 eV wide. Within that stretch it comes nearest at 2.69 eV, where ε is −3.3 + 11i at 27° from c and 4.2 + 14i at 21° from a."]}, "run_times": {"this_property": ["r²SCAN single point with independent-particle optics (7 atoms, 432 k-points, 216-point k-mesh for the optics, 121 bands, k·p interpolation between the k-points): 2.6 min on 4 vCPUs (AMD EPYC)."]}}